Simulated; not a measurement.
{"title": "The residual resistivity of CuAl2 (θ phase) with F between the sites, 11.9 for each 100 of all its sites", "composition, at.%": {"Cu": 29.8, "Al": 59.6, "F": 10.6}, "the perfect crystal": "CuAl2 (θ phase), I4/mcm (140)", "series": ["The residual resistivity of CuAl2 (θ phase) with F between the sites", "The residual resistivity of CuAl2 (θ phase) with defects, about 12 for each 100 of all the crystal's sites", "The residual resistivity of conductors with F between the sites, about 12 for each 100 of all the crystal's sites"], "method": "The Kubo–Greenwood formula, summed by our own script on the levels and velocities of plane-wave PAW DFT in VASP 6.6.1, in r²SCAN, PBEsol and LDA, all on structures that PBEsol relaxed at 520 eV on 2×2×2 k-points. Each method has one self-consistent run on each cell, on 8 other inequivalent k-points, at 400 eV, with a Gaussian smearing of 0.1 eV and the PBE PAW datasets F, Al and Cu. The runs have no spin, and no moments were tried. A periodic cell conducts perfectly by itself, so each one's conductivity, as a mean over directions, was summed with an added scattering rate η of 0.1 to 0.5 eV (a Lorentzian's half width), and fitted to 1/(ρ + aη) + cη. The result is the cells' mean ρ, and the extrapolation is our own. The atoms are at rest, so it leaves out phonons, as well as grain boundaries, surfaces, spin–orbit coupling and localisation beyond the cell.", "structures found by": "Three supercells of different shapes each had 70 Cu and 140 Al sites. In each, 25 F atoms were put at random, but at least 2.45 Å apart, on images of one place. That place is the lowest that the learned potential PET-MAD found for a lone one, by relaxing it from 8 holes and points between neighbours. Each cell was shaken and relaxed on PET-MAD, and PBEsol then relaxed its atoms and its cell. The disorder is frozen in, and wasn't annealed. We didn't calculate whether the crystal would hold so much, or would hold it in this form, so a real film may instead have other defects, clusters or a second phase.", "our tests": "We compared about 680 of our results with about 3 defects for each 100 sites, in PBEsol, with the dilute limit by another method and program, which they needn't match exactly. In hosts with ample carriers, about 530 defects with no spin gave a median of 0.99 times that limit, with four fifths between 0.78 and 1.22 times, and all between 0.3 and 2.5. Another 70 weak scatterers, whose limit is under 5 µΩ·cm, gave 0.8 to 2.3 times, and 34 that were run with spin 0.2 to 1.9. In semimetals and other hosts with few carriers, 46 gave 0.1 to 3.3 times. That leaves out the cases that we call unresolved and ten whose guests lay in another place, and no larger amount was compared. The functionals share these errors, so their spread is no bound on them.", "lab check": "This method narrowly passed its lab check on crystals. r²SCAN (or PBEsol, for three with moments) was off by a factor of 1.32 on average, where our limit for passing is 1.35, against the measured residual resistivities of 21 crystals with 2 to 26% of vacancies or solutes. It gave 0.6 to 1.3 times the measured value, but 3.5 times for one nitride whose perfect crystal is unstable. It put in the right order all ten pairs that differ only in amount, and whose measured values differ by over 20%. None had interstitials or exchanged atoms, and none was of NiAl, TiN, Ru, Mo, Rh or Ir.", "doubts": ["Some of these results are doubtful; see the notes after them."], "results": {"r²SCAN": {"the residual resistivity, in µΩ·cm": 41.7, "the same from each cell alone, µΩ·cm": [46.9, 37.7, 40.4], "the same from η of 0.2 to 0.6 eV, µΩ·cm": 45.7, "the same for the perfect crystal, which should give zero, µΩ·cm": 0.8, "states at the Fermi level, per eV and atom": 0.24, "the perfect crystal's states there": 0.29}, "PBEsol": {"the residual resistivity, in µΩ·cm": 41.8, "the same from each cell alone, µΩ·cm": [47.7, 38.8, 38.9], "the same from η of 0.2 to 0.6 eV, µΩ·cm": 45.4, "the same for the perfect crystal, which should give zero, µΩ·cm": 0.7, "states at the Fermi level, per eV and atom": 0.26, "the perfect crystal's states there": 0.31}, "LDA": {"the residual resistivity, in µΩ·cm": 42.3, "the same from each cell alone, µΩ·cm": [48.5, 39.6, 38.7], "the same from η of 0.2 to 0.6 eV, µΩ·cm": 45.8, "the same for the perfect crystal, which should give zero, µΩ·cm": 0.7, "states at the Fermi level, per eV and atom": 0.26, "the perfect crystal's states there": 0.31}}, "the methods' range, as % of their mean": 1, "the resistivity over the number of defects for each 100 of all the sites, µΩ·cm": {"r²SCAN": 3.5, "PBEsol": 3.5, "LDA": 3.6}, "each element's rough share of the states at the Fermi level within the atoms' spheres, in r²SCAN, %": {"Cu": 55, "Al": 44, "F": 2}, "the relaxed cells, in PBEsol": {"density, g/cm³": 4.34, "the perfect crystal's density, g/cm³": 4.5, "swelling over the perfect crystal with as many sites, % by volume (unsure by 0.5 points or more)": 9.6, "a guest's mean number of host atoms within 1.25 times its distance from the second nearest": {"Al": 2.0}, "the largest principal strain of any cell against the perfect crystal, at equal volumes, % (unsure by up to 2 points)": 3.8, "rms move of the atoms from their sites, Å": 0.28, "shortest and typical distance from an atom of the first element to the nearest of the second, Å": {"F–F": [4.27, 4.34], "F–Cu": [3.18, 3.24], "F–Al": [1.78, 1.81], "Cu–Cu": [2.48, 2.55], "Cu–Al": [2.46, 2.51], "Al–Al": [2.63, 2.73]}}, "the first cell": {"vectors, Å": [[-12.176, -6.09, 5.149], [-6.061, 12.14, -5.132], [-3.046, -9.132, -12.876]], "atoms, Å": [["F", -6.01, -3.17, -7.74], ["F", -15.16, 0.0, -12.82], ["F", -12.14, -3.07, -10.31], ["F", -12.16, -9.12, -5.13], ["F", -6.08, 2.99, -2.79], ["F", -3.13, 0.05, -0.01], ["F", -9.11, -0.03, -2.63], ["F", -12.15, 3.06, 0.01], ["F", -9.09, -6.12, -10.3], ["F", -12.2, 2.97, -10.28], ["F", -18.2, 3.03, -5.17], ["F", -18.28, -3.04, -12.71], ["F", -9.15, -0.1, -7.67], ["F", -9.18, -6.07, -5.14], ["F", -6.08, 9.08, -5.09], ["F", -12.15, -3.03, 2.37], ["F", -3.02, -6.07, -10.22], ["F", -9.16, -0.07, -12.87], ["F", -9.1, 6.06, -10.3], ["F", -15.16, 0.03, -2.57], ["F", -6.12, 3.05, -7.66], ["F", -6.02, -3.16, -2.6], ["F", -18.3, -3.04, -7.7], ["F", -12.11, -3.07, -2.35], ["F", -6.02, -3.12, -12.85], ["Al", -16.86, -1.71, -10.29], ["Al", -16.11, -7.05, -7.73], ["Al", -16.26, -5.07, -10.24], ["Al", -16.97, -4.29, -7.71], ["Al", -13.92, 1.3, -12.89], ["Al", -13.48, -4.34, -10.25], ["Al", -13.15, -2.08, -12.95], ["Al", -14.17, -1.05, -10.21], ["Al", -5.11, -8.19, -10.34], ["Al", -10.45, -1.35, -12.91], ["Al", -10.32, 1.11, -15.43], ["Al", -11.22, 2.01, -12.91], ["Al", -14.19, -5.12, -7.67], ["Al", -13.43, -10.37, -5.25], ["Al", -13.17, -8.11, -7.82], ["Al", -14.29, -7.0, -5.2], ["Al", -10.84, -1.77, -10.3], ["Al", -10.23, -7.17, -7.76], ["Al", -10.38, -4.86, -10.29], ["Al", -11.15, -4.14, -7.68], ["Al", -7.89, 1.23, -12.87], ["Al", -7.11, -4.07, -10.31], ["Al", -7.29, -1.86, -12.87], ["Al", -7.97, -1.19, -10.29], ["Al", -8.14, -5.14, -7.72], ["Al", -13.48, 1.66, -10.25], ["Al", -7.22, -8.04, -7.74], ["Al", -7.88, -7.35, -5.1], ["Al", -5.0, -1.95, -10.32], ["Al", -10.52, 4.68, -12.88], ["Al", -4.34, -4.78, -10.32], ["Al", -4.7, -4.42, -7.72], ["Al", -10.92, -7.84, -5.14], ["Al", -16.11, -0.94, -7.73], ["Al", -16.18, 0.97, -10.23], ["Al", -17.06, 1.91, -7.7], ["Al", -14.19, 0.99, -7.66], ["Al", -13.2, -4.01, -5.21], ["Al", -13.18, -2.1, -7.66], ["Al", -14.14, -1.04, -5.23], ["Al", -10.9, 4.25, -10.23], ["Al", -10.46, -1.37, -7.68], ["Al", -10.19, 0.99, -10.27], ["Al", -11.25, 2.03, -7.64], ["Al", -13.76, -10.7, -2.61], ["Al", -7.49, 1.58, -10.28], ["Al", -7.39, 4.37, -12.86], ["Al", -7.79, 4.73, -10.25], ["Al", -11.16, -2.02, -5.16], ["Al", -10.17, -7.17, -2.53], ["Al", -10.47, -4.76, -5.15], ["Al", -10.86, -4.41, -2.52], ["Al", -7.9, 1.21, -7.7], ["Al", -7.13, -4.1, -5.11], ["Al", -7.27, -1.9, -7.74], ["Al", -7.85, -1.34, -5.12], ["Al", -16.85, -1.69, -5.18], ["Al", -3.98, -1.0, -7.74], ["Al", -16.23, -5.08, -5.16], ["Al", -4.8, 1.74, -7.74], ["Al", -5.02, -1.98, -5.14], ["Al", -10.4, 4.78, -7.58], ["Al", -4.37, -4.77, -5.11], ["Al", -4.73, -4.42, -2.48], ["Al", -14.25, -5.16, -2.68], ["Al", -7.31, 7.87, -10.26], ["Al", -13.29, -7.97, -2.59], ["Al", -2.14, -0.98, -5.13], ["Al", -10.88, -7.83, 0.0], ["Al", -16.45, -1.24, -2.56], ["Al", -16.11, 0.98, -5.2], ["Al", -17.2, 2.08, -2.56], ["Al", -8.14, -5.2, -2.44], ["Al", -13.16, 2.02, -5.17], ["Al", -13.21, 4.02, -7.58], ["Al", -14.21, 5.1, -5.12], ["Al", -13.86, 1.34, -2.59], ["Al", -13.55, -4.42, -0.04], ["Al", -13.41, -1.83, -2.59], ["Al", -14.11, -1.07, 0.02], ["Al", -11.21, 3.97, -5.04], ["Al", -10.39, -1.29, -2.6], ["Al", -10.36, 1.13, -5.12], ["Al", -11.18, 2.12, -2.61], ["Al", -7.78, 7.39, -7.66], ["Al", -7.57, 1.49, -5.11], ["Al", -7.43, 4.38, -7.63], ["Al", -8.17, 5.04, -5.1], ["Al", -10.74, -1.63, 0.05], ["Al", -16.18, 5.04, -2.64], ["Al", -10.1, -5.07, 0.01], ["Al", -10.9, -4.33, 2.51], ["Al", -7.85, 1.25, -2.48], ["Al", -7.07, -4.05, 0.09], ["Al", -7.27, -1.88, -2.48], ["Al", -8.05, -1.01, 0.1], ["Al", -4.69, 4.39, -5.11], ["Al", -3.98, -1.02, -2.62], ["Al", -4.08, 0.96, -5.17], ["Al", -4.76, 1.72, -2.63], ["Al", -2.04, 0.94, -2.61], ["Al", -7.37, 7.79, -5.07], ["Al", -1.07, -1.95, -2.61], ["Al", -1.85, -1.21, -0.03], ["Al", -14.17, 7.03, -2.66], ["Al", -13.41, 1.73, 0.04], ["Al", -13.17, 4.08, -2.66], ["Al", -16.97, -4.31, -12.89], ["Al", -5.14, -2.09, 0.1], ["Al", -10.12, 5.12, -2.6], ["Al", -10.11, 6.99, -5.05], ["Al", -11.16, 8.09, -2.64], ["Al", -13.87, -4.8, -12.91], ["Al", -13.11, -10.06, -10.23], ["Al", -10.05, 1.02, 0.11], ["Al", -14.24, -7.09, -10.23], ["Al", -8.15, 7.07, -2.56], ["Al", -7.14, 2.03, 0.06], ["Al", -7.34, 4.3, -2.57], ["Al", -11.12, -4.12, -12.92], ["Al", -16.99, 4.27, -0.09], ["Al", -4.0, 5.12, -2.57], ["Al", -16.14, 0.97, 0.06], ["Al", -7.94, -1.22, -15.46], ["Al", -11.21, -8.16, -10.28], ["Al", -16.43, -1.25, -12.96], ["Al", -10.13, -11.18, -10.37], ["Al", -11.2, -10.09, -7.85], ["Al", -8.16, -5.09, -12.91], ["Al", -7.13, -10.19, -10.31], ["Al", -4.41, 1.35, -0.02], ["Al", -7.82, -7.42, -10.29], ["Al", -17.22, -8.08, -10.29], ["Al", -4.05, -7.09, -12.92], ["Al", -13.42, -1.76, 2.53], ["Al", -4.72, -4.38, -12.91], ["Al", -14.15, -11.1, -7.81], ["Al", -7.54, 1.55, -15.47], ["Al", -13.52, -13.85, -7.77], ["Al", -19.99, -1.34, -10.31], ["Cu", -18.23, -6.1, -8.98], ["Cu", -6.06, -0.01, -11.6], ["Cu", -15.19, -3.05, -11.6], ["Cu", -15.19, -3.04, -8.97], ["Cu", -12.19, -0.04, -14.17], ["Cu", -12.17, -0.04, -11.58], ["Cu", -15.18, -9.09, -6.47], ["Cu", -15.2, -9.1, -3.91], ["Cu", -12.17, -6.08, -9.0], ["Cu", -12.21, -6.11, -6.43], ["Cu", -9.11, -3.09, -11.6], ["Cu", -9.11, -3.11, -8.99], ["Cu", -9.16, -9.13, -6.44], ["Cu", -15.2, 3.02, -8.98], ["Cu", -6.1, -6.09, -9.04], ["Cu", -6.11, -6.1, -6.4], ["Cu", -18.23, -0.03, -9.02], ["Cu", -18.22, -0.01, -6.42], ["Cu", -15.2, -3.06, -6.44], ["Cu", -15.2, -3.07, -3.87], ["Cu", -12.17, -0.04, -8.96], ["Cu", -12.18, -0.02, -6.42], ["Cu", -9.15, 3.01, -11.57], ["Cu", -9.15, 3.0, -8.95], ["Cu", -12.21, -6.08, -3.88], ["Cu", -12.21, -6.11, -1.29], ["Cu", -9.1, -3.1, -6.43], ["Cu", -9.11, -3.1, -3.8], ["Cu", -6.07, -0.03, -8.99], ["Cu", -6.06, -0.04, -6.45], ["Cu", -6.1, -6.11, -3.8], ["Cu", -12.17, 6.03, -6.33], ["Cu", -3.04, -3.02, -6.43], ["Cu", -3.04, -3.04, -3.85], ["Cu", -6.04, 6.08, -8.99], ["Cu", -6.04, 6.08, -6.39], ["Cu", -15.17, 3.01, -6.39], ["Cu", -15.19, 3.02, -3.88], ["Cu", -15.22, -3.07, -1.31], ["Cu", -3.02, 3.02, -3.88], ["Cu", -12.18, -0.05, -3.86], ["Cu", -12.13, 0.0, -1.28], ["Cu", -9.14, 2.99, -6.38], ["Cu", -9.14, 3.03, -3.83], ["Cu", -12.18, -6.09, 1.25], ["Cu", -12.19, -6.08, 3.82], ["Cu", -9.09, -3.07, -1.24], ["Cu", -9.11, -3.05, 1.29], ["Cu", -6.07, -0.05, -3.83], ["Cu", -6.08, -0.05, -1.27], ["Cu", -9.13, 9.11, -6.37], ["Cu", -9.13, 9.09, -3.85], ["Cu", -15.19, 3.04, -1.29], ["Cu", -18.22, -6.1, -11.59], ["Cu", -12.15, 6.04, -3.85], ["Cu", -12.16, 6.08, -1.32], ["Cu", -12.12, 0.03, 1.31], ["Cu", -15.2, -9.1, -9.03], ["Cu", -9.13, 3.01, -1.29], ["Cu", -12.17, -6.11, -11.55], ["Cu", -6.08, 6.06, -3.85], ["Cu", -9.09, -3.08, -14.18], ["Cu", -12.15, -12.16, -9.07], ["Cu", -12.14, -12.13, -6.48], ["Cu", -9.15, -9.14, -11.57], ["Cu", -9.17, -9.15, -9.04], ["Cu", -3.03, 3.05, -1.33], ["Cu", -6.07, -6.11, -11.6], ["Cu", -9.15, 3.02, -16.76], ["Cu", -9.13, 3.01, -14.15]]}, "notes_on_the_results": {"doubts": ["A cell changed its shape by 4%, which a film's surroundings might not allow."]}, "run_times": ["relaxations with the learned potential PET-MAD, and not DFT, 5 runs (55 to 235 atoms): 43 to 62 s each on 4 vCPUs (AMD EPYC, Intel Xeon).", "PBEsol relaxation, in VASP, 7 runs (210 to 235 atoms): 784 to 11,038 s each on 32 vCPUs (AMD EPYC, Intel Xeon).", "r²SCAN single point with optical matrix elements, in VASP, 6 runs (210 to 235 atoms): 1,583 to 4,497 s each on 32 vCPUs (AMD EPYC, Intel Xeon).", "PBEsol single point with optical matrix elements, in VASP, 6 runs (210 to 235 atoms): 1,181 to 2,223 s each on 32 vCPUs (AMD EPYC, Intel Xeon).", "LDA single point with optical matrix elements, in VASP, 6 runs (210 to 235 atoms): 894 to 2,492 s each on 32 vCPUs (AMD EPYC, Intel Xeon)."]}